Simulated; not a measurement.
{"material": "Al₀.₉₃₇₅Ga₀.₀₆₂₅N/Al₀.₂₅Ga₀.₇₅N on GaN(0001)", "family": "junctions of wurtzite nitrides and oxides", "design": {"substrate": "GaN", "face": "0001", "first": "Al0.9375Ga0.0625N", "second": "Al0.25Ga0.75N"}, "junction": "Al₀.₉₃₇₅Ga₀.₀₆₂₅N/Al₀.₂₅Ga₀.₇₅N on GaN(0001)", "substrate": "GaN", "face": "0001", "method": "VASP. Each layer is strained to the substrate's lattice and relaxed in r²SCAN+rVV10. Its band edges are HSE06's, plus the shift that spin–orbit coupling gives the valence edge in r²SCAN. A superlattice of the two, relaxed in r²SCAN, lines them up. An alloy's conduction edge is the centre of its lowest unfolded valley.", "check_against_measurements": {"summary": "Against ten measured wurtzite junctions, all with GaN or ZnO as one side, changes in the barrier for holes were worse than predicting none. That comes from ScAlN on GaN, which missed a second-hand value (Jin et al., 2020, as quoted by Lonergan et al., 2026) by 0.79 eV. Our DFT code gives the same barrier within 0.01, and the cause is unchecked. Scandium was left out of these rules after that was seen. The other nine missed by 0.07 on average, where their measured barriers average only 0.11 and none is over 0.25, so they miss the bar too. Of four barriers for electrons, two came out at about half the measured value, and one at over twice it. Larger barriers are unchecked, and the gaps weren't scored.", "properties": {"barrier for electrons": {"bar": "missed, with only four measured junctions against the six needed, which were 0.18 eV off on barriers that average 0.33", "least_change_taken_as_resolved": "0.35 eV"}, "barrier for holes": {"bar": "missed, with an error in a change of 0.25 eV, or 0.09 without one junction with scandium, where predicting no change has 0.17 and the bar is half of that", "least_change_taken_as_resolved": "0.35 eV"}}, "failed": {"barrier for holes, counting one junction with scandium, which was then left out of the family": "an error in a change of 0.25 eV, against a bar of 0.09 and 0.17 for predicting no change"}}, "limits": "The atoms are at rest and the interfaces abrupt. Each layer is taken as coherent and uniform, whether or not it could be grown so. This method's gaps are mostly too small, by up to about 0.3 eV in cubic III–V compounds, 0.5 in cubic II–VI ones and 0.9 in ZnO, so it can close a narrow gap that is really open. On this polar face the layers' polarisation gives them fields. The barriers are the steps at the interfaces, without those. An alloy's small cell can split its top valence bands without any strain, which lifts its valence edge. The small cell also mixes the valleys, so the conduction edge can lie 0.3 eV above the cell's lowest level, and is then uncertain by about 0.1. The line-up is the mean over two cuts of the alloy's cell, of which the first is shown.", "definition": "A barrier is the step in energy that a carrier meets in passing from the first layer into the second, as the mean of the superlattice's two interfaces. For electrons it is the second layer's conduction edge less the first's, and for holes the first layer's valence edge less the second's.", "barriers_eV": {"HSE06": {"electrons": -0.954, "holes": -0.292}, "HSE06 with spin–orbit coupling": {"electrons": -0.954, "holes": -0.293}}, "alignment_as_calculated": "of type I, with both carriers in the second layer, though its smaller barrier is near enough to zero for the method's error to change the type", "fields_along_0001_in_the_superlattices_layers_MV_per_cm": [4.4, -4.5], "first_layer": {"material": "Al0.9375Ga0.0625N", "cell": "one special quasirandom structure of 32 atoms", "unstrained_a_by_Vegards_law_A": 3.107, "mean_strain_in_plane_percent": 2.41, "strain_along_growth_axis_percent": -1.36, "mean_tensile_stress_in_plane_GPa": 10.8, "mean_bond_lengths_A": {"Al–N": 1.912, "Ga–N": 1.963}, "band_gap_eV": {"HSE06": 4.93, "HSE06 with spin–orbit coupling": 4.93}, "HSE06_valleys_above_conduction_edge_eV": {"Γ": [0.0], "U": [1.12, 1.12, 1.12], "K": [1.41], "M": [1.65, 1.65, 1.65]}, "r2SCAN_splitting_of_top_two_valence_bands_by_strain_and_the_cells_low_symmetry_eV": 0.452, "structure_before_relaxing": {"cell_A": [[6.364, 0.0, 0.0], [-3.182, 5.511, 0.0], [0.0, 0.0, 9.824]], "symbols": ["Al", "N", "Al", "N", "Al", "N", "Al", "N", "Al", "N", "Al", "N", "Al", "N", "Al", "N", "Al", "N", "Al", "N", "Al", "N", "Al", "N", "Al", "N", "Al", "N", "Al", "N", "Ga", "N"], "positions_A": [[0.0, 1.837, 1.228], [0.0, 1.837, 3.07], [1.591, 0.919, 3.684], [1.591, 0.919, 0.614], [0.0, 1.837, 6.14], [0.0, 1.837, 7.982], [1.591, 0.919, 8.596], [1.591, 0.919, 5.526], [-1.591, 4.593, 1.228], [-1.591, 4.593, 3.07], [0.0, 3.674, 3.684], [0.0, 3.674, 0.614], [-1.591, 4.593, 6.14], [-1.591, 4.593, 7.982], [0.0, 3.674, 8.596], [0.0, 3.674, 5.526], [3.182, 1.837, 1.228], [3.182, 1.837, 3.07], [4.773, 0.919, 3.684], [4.773, 0.919, 0.614], [3.182, 1.837, 6.14], [3.182, 1.837, 7.982], [4.773, 0.919, 8.596], [4.773, 0.919, 5.526], [1.591, 4.593, 1.228], [1.591, 4.593, 3.07], [3.182, 3.674, 3.684], [3.182, 3.674, 0.614], [1.591, 4.593, 6.14], [1.591, 4.593, 7.982], [3.182, 3.674, 8.596], [3.182, 3.674, 5.526]]}, "structure_after_relaxing": {"cell_A": [[6.364, 0.0, 0.0], [-3.182, 5.511, 0.0], [0.0, 0.0, 9.831]], "symbols": ["Al", "N", "Al", "N", "Al", "N", "Al", "N", "Al", "N", "Al", "N", "Al", "N", "Al", "N", "Al", "N", "Al", "N", "Al", "N", "Al", "N", "Al", "N", "Al", "N", "Al", "N", "Ga", "N"], "positions_A": [[0.0, 1.837, 1.197], [0.0, 1.837, 3.101], [1.589, 0.92, 3.656], [1.591, 0.918, 0.647], [0.0, 1.837, 6.111], [0.0, 1.837, 8.022], [1.591, 0.919, 8.57], [1.588, 0.92, 5.556], [-1.586, 4.596, 1.208], [-1.588, 4.595, 3.11], [0.0, 3.672, 3.656], [0.0, 3.675, 0.647], [-1.589, 4.594, 6.1], [-1.556, 4.613, 8.0], [-0.0, 3.674, 8.57], [0.0, 3.671, 5.556], [3.182, 1.831, 1.208], [3.182, 1.833, 3.11], [4.775, 0.92, 3.656], [4.773, 0.918, 0.647], [3.182, 1.835, 6.1], [3.182, 1.796, 8.0], [4.773, 0.919, 8.57], [4.776, 0.92, 5.556], [1.586, 4.596, 1.208], [1.588, 4.595, 3.11], [3.182, 3.674, 3.651], [3.182, 3.674, 0.704], [1.589, 4.594, 6.1], [1.556, 4.613, 8.0], [3.182, 3.674, 8.572], [3.182, 3.674, 5.557]]}}, "second_layer": {"material": "Al0.25Ga0.75N", "cell": "one special quasirandom structure of 32 atoms", "unstrained_a_by_Vegards_law_A": 3.162, "mean_strain_in_plane_percent": 0.63, "strain_along_growth_axis_percent": -0.18, "mean_tensile_stress_in_plane_GPa": 3.1, "mean_bond_lengths_A": {"Al–N": 1.901, "Ga–N": 1.952}, "band_gap_eV": {"HSE06": 3.684, "HSE06 with spin–orbit coupling": 3.683}, "HSE06_valleys_above_conduction_edge_eV": {"Γ": [0.0], "U": [1.89, 1.89, 1.88], "K": [2.65], "M": [2.69, 2.66, 2.66]}, "r2SCAN_splitting_of_top_two_valence_bands_by_strain_and_the_cells_low_symmetry_eV": 0.035, "structure_before_relaxing": {"cell_A": [[6.364, 0.0, 0.0], [-3.182, 5.511, 0.0], [0.0, 0.0, 10.217]], "symbols": ["Al", "N", "Ga", "N", "Ga", "N", "Ga", "N", "Ga", "N", "Al", "N", "Ga", "N", "Ga", "N", "Ga", "N", "Ga", "N", "Al", "N", "Ga", "N", "Ga", "N", "Ga", "N", "Al", "N", "Ga", "N"], "positions_A": [[0.0, 1.837, 1.277], [0.0, 1.837, 3.193], [1.591, 0.919, 3.831], [1.591, 0.919, 0.639], [0.0, 1.837, 6.386], [0.0, 1.837, 8.302], [1.591, 0.919, 8.94], [1.591, 0.919, 5.747], [-1.591, 4.593, 1.277], [-1.591, 4.593, 3.193], [0.0, 3.674, 3.831], [0.0, 3.674, 0.639], [-1.591, 4.593, 6.386], [-1.591, 4.593, 8.302], [0.0, 3.674, 8.94], [0.0, 3.674, 5.747], [3.182, 1.837, 1.277], [3.182, 1.837, 3.193], [4.773, 0.919, 3.831], [4.773, 0.919, 0.639], [3.182, 1.837, 6.386], [3.182, 1.837, 8.302], [4.773, 0.919, 8.94], [4.773, 0.919, 5.747], [1.591, 4.593, 1.277], [1.591, 4.593, 3.193], [3.182, 3.674, 3.831], [3.182, 3.674, 0.639], [1.591, 4.593, 6.386], [1.591, 4.593, 8.302], [3.182, 3.674, 8.94], [3.182, 3.674, 5.747]]}, "structure_after_relaxing": {"cell_A": [[6.364, 0.0, 0.0], [-3.182, 5.511, 0.0], [0.0, 0.0, 10.238]], "symbols": ["Al", "N", "Ga", "N", "Ga", "N", "Ga", "N", "Ga", "N", "Al", "N", "Ga", "N", "Ga", "N", "Ga", "N", "Ga", "N", "Al", "N", "Ga", "N", "Ga", "N", "Ga", "N", "Al", "N", "Ga", "N"], "positions_A": [[-0.002, 1.839, 1.278], [-0.004, 1.877, 3.183], [1.586, 0.923, 3.83], [1.555, 0.938, 0.673], [0.0, 1.843, 6.38], [-0.0, 1.839, 8.323], [1.593, 0.923, 8.95], [1.625, 0.94, 5.781], [-1.59, 4.59, 1.278], [-1.56, 4.571, 3.239], [0.001, 3.669, 3.828], [0.002, 3.634, 0.667], [-1.582, 4.59, 6.378], [-1.586, 4.593, 8.329], [0.007, 3.675, 8.951], [0.037, 3.692, 5.725], [3.183, 1.837, 1.269], [3.184, 1.839, 3.212], [4.776, 0.92, 3.839], [4.809, 0.936, 0.664], [3.184, 1.836, 6.385], [3.182, 1.833, 8.281], [4.771, 0.915, 8.94], [4.74, 0.9, 5.8], [1.589, 4.593, 1.28], [1.558, 4.574, 3.233], [3.179, 3.674, 3.85], [3.179, 3.676, 0.641], [1.586, 4.591, 6.372], [1.585, 4.593, 8.271], [3.175, 3.673, 8.927], [3.148, 3.654, 5.81]]}}, "superlattice_before_relaxing": {"cell_A": [[6.364, 0.0, 0.0], [-3.182, 5.511, 0.0], [0.0, 0.0, 30.103]], "symbols": ["Al", "N", "Al", "N", "Al", "N", "Al", "N", "Al", "N", "Al", "N", "Al", "N", "Al", "N", "Al", "N", "Al", "N", "Al", "N", "Al", "N", "Al", "N", "Al", "N", "Al", "N", "Ga", "N", "Al", "N", "Al", "N", "Al", "N", "Al", "N", "Al", "N", "Al", "N", "Al", "N", "Al", "N", "Al", "N", "Ga", "N", "Ga", "N", "Ga", "N", "Ga", "N", "Al", "N", "Ga", "N", "Ga", "N", "Ga", "N", "Ga", "N", "Al", "N", "Ga", "N", "Ga", "N", "Ga", "N", "Al", "N", "Ga", "N", "Al", "N", "Ga", "N", "Ga", "N", "Al", "N", "Ga", "N", "Ga", "N", "Ga", "N", "Ga", "N"], "positions_A": [[0.0, 1.837, 1.197], [0.0, 1.837, 3.101], [1.589, 0.92, 3.656], [1.591, 0.918, 0.647], [0.0, 1.837, 6.111], [0.0, 1.837, 8.022], [1.591, 0.919, 8.57], [1.588, 0.92, 5.556], [-1.586, 4.596, 1.208], [-1.588, 4.595, 3.11], [0.0, 3.672, 3.656], [0.0, 3.675, 0.647], [-1.589, 4.594, 6.1], [-1.556, 4.613, 8.0], [0.0, 3.674, 8.57], [0.0, 3.671, 5.556], [3.182, 1.831, 1.208], [3.182, 1.833, 3.11], [4.775, 0.92, 3.656], [4.773, 0.918, 0.647], [3.182, 1.835, 6.1], [3.182, 1.796, 8.0], [4.773, 0.919, 8.57], [4.776, 0.92, 5.556], [1.586, 4.596, 1.208], [1.588, 4.595, 3.11], [3.182, 3.674, 3.651], [3.182, 3.674, 0.704], [1.589, 4.594, 6.1], [1.556, 4.613, 8.0], [3.182, 3.674, 8.572], [3.182, 3.674, 5.557], [0.0, 1.837, 11.028], [0.0, 1.837, 12.932], [1.589, 0.92, 13.486], [1.591, 0.918, 10.478], [-1.586, 4.596, 11.039], [-1.588, 4.595, 12.941], [0.0, 3.672, 13.486], [0.0, 3.675, 10.478], [3.182, 1.831, 11.039], [3.182, 1.833, 12.941], [4.775, 0.92, 13.486], [4.773, 0.918, 10.478], [1.586, 4.596, 11.039], [1.588, 4.595, 12.941], [3.182, 3.674, 13.481], [3.182, 3.674, 10.535], [-0.002, 1.839, 16.023], [-0.004, 1.877, 17.929], [1.586, 0.923, 18.576], [1.555, 0.938, 15.418], [0.0, 1.843, 21.125], [-0.0, 1.839, 23.069], [1.593, 0.923, 23.696], [1.625, 0.94, 20.527], [-1.59, 4.59, 16.024], [-1.56, 4.571, 17.985], [0.001, 3.669, 18.574], [0.002, 3.634, 15.413], [-1.582, 4.59, 21.124], [-1.586, 4.593, 23.075], [0.007, 3.675, 23.697], [0.037, 3.692, 20.471], [3.183, 1.837, 16.015], [3.184, 1.839, 17.958], [4.776, 0.92, 18.585], [4.809, 0.936, 15.41], [3.184, 1.836, 21.131], [3.182, 1.833, 23.027], [4.771, 0.915, 23.686], [4.74, 0.9, 20.546], [1.589, 4.593, 16.026], [1.558, 4.574, 17.979], [3.179, 3.674, 18.596], [3.179, 3.676, 15.387], [1.586, 4.591, 21.118], [1.585, 4.593, 23.017], [3.175, 3.673, 23.673], [3.148, 3.654, 20.556], [-0.002, 1.839, 26.261], [-0.004, 1.877, 28.167], [1.586, 0.923, 28.814], [1.555, 0.938, 25.656], [-1.59, 4.59, 26.262], [-1.56, 4.571, 28.223], [0.001, 3.669, 28.812], [0.002, 3.634, 25.651], [3.183, 1.837, 26.253], [3.184, 1.839, 28.196], [4.776, 0.92, 28.823], [4.809, 0.936, 25.648], [1.589, 4.593, 26.264], [1.558, 4.574, 28.217], [3.179, 3.674, 28.834], [3.179, 3.676, 25.625]]}, "superlattice_after_relaxing": {"cell_A": [[6.364, 0.0, 0.0], [-3.182, 5.511, 0.0], [0.0, 0.0, 30.103]], "symbols": ["Al", "N", "Al", "N", "Al", "N", "Al", "N", "Al", "N", "Al", "N", "Al", "N", "Al", "N", "Al", "N", "Al", "N", "Al", "N", "Al", "N", "Al", "N", "Al", "N", "Al", "N", "Ga", "N", "Al", "N", "Al", "N", "Al", "N", "Al", "N", "Al", "N", "Al", "N", "Al", "N", "Al", "N", "Al", "N", "Ga", "N", "Ga", "N", "Ga", "N", "Ga", "N", "Al", "N", "Ga", "N", "Ga", "N", "Ga", "N", "Ga", "N", "Al", "N", "Ga", "N", "Ga", "N", "Ga", "N", "Al", "N", "Ga", "N", "Al", "N", "Ga", "N", "Ga", "N", "Al", "N", "Ga", "N", "Ga", "N", "Ga", "N", "Ga", "N"], "positions_A": [[-0.0, 1.843, 1.209], [-0.0, 1.841, 3.099], [1.589, 0.918, 3.659], [1.589, 0.92, 0.669], [-0.0, 1.836, 6.119], [-0.0, 1.836, 8.021], [1.591, 0.918, 8.583], [1.588, 0.919, 5.551], [-1.586, 4.589, 1.203], [-1.588, 4.591, 3.099], [-0.0, 3.673, 3.665], [-0.0, 3.67, 0.611], [-1.589, 4.594, 6.11], [-1.556, 4.613, 8.002], [-0.0, 3.674, 8.583], [-0.0, 3.671, 5.554], [3.182, 1.837, 1.215], [3.182, 1.836, 3.106], [4.774, 0.918, 3.658], [4.775, 0.92, 0.67], [3.182, 1.834, 6.108], [3.182, 1.796, 8.0], [4.773, 0.918, 8.584], [4.776, 0.919, 5.551], [1.585, 4.589, 1.204], [1.587, 4.591, 3.099], [3.182, 3.675, 3.659], [3.182, 3.674, 0.676], [1.588, 4.594, 6.11], [1.555, 4.613, 8.002], [3.182, 3.673, 8.588], [3.182, 3.675, 5.556], [-0.0, 1.837, 11.043], [0.0, 1.836, 12.937], [1.585, 0.919, 13.512], [1.592, 0.918, 10.482], [-1.584, 4.597, 11.057], [-1.586, 4.596, 12.95], [-0.001, 3.67, 13.507], [-0.0, 3.674, 10.481], [3.181, 1.828, 11.06], [3.181, 1.83, 12.954], [4.778, 0.919, 13.51], [4.772, 0.918, 10.482], [1.583, 4.597, 11.057], [1.585, 4.596, 12.95], [3.182, 3.676, 13.494], [3.182, 3.673, 10.544], [-0.001, 1.84, 16.019], [-0.003, 1.878, 17.932], [1.587, 0.923, 18.565], [1.552, 0.937, 15.41], [0.0, 1.843, 21.114], [0.0, 1.839, 23.068], [1.593, 0.923, 23.684], [1.626, 0.941, 20.527], [-1.589, 4.59, 16.022], [-1.559, 4.571, 17.99], [0.003, 3.669, 18.567], [-0.001, 3.632, 15.402], [-1.583, 4.591, 21.112], [-1.586, 4.594, 23.073], [0.007, 3.675, 23.685], [0.037, 3.692, 20.472], [3.183, 1.837, 16.004], [3.184, 1.839, 17.957], [4.776, 0.92, 18.574], [4.812, 0.937, 15.406], [3.185, 1.837, 21.122], [3.183, 1.834, 23.027], [4.772, 0.915, 23.676], [4.74, 0.9, 20.546], [1.588, 4.591, 16.016], [1.557, 4.574, 17.98], [3.178, 3.674, 18.588], [3.182, 3.678, 15.384], [1.586, 4.592, 21.108], [1.586, 4.594, 23.015], [3.175, 3.673, 23.662], [3.148, 3.654, 20.558], [-0.0, 1.84, 26.249], [-0.001, 1.88, 28.16], [1.583, 0.922, 28.806], [1.556, 0.939, 25.655], [-1.588, 4.592, 26.248], [-1.556, 4.573, 28.216], [-0.001, 3.668, 28.803], [0.003, 3.635, 25.648], [3.183, 1.836, 26.244], [3.182, 1.838, 28.199], [4.78, 0.922, 28.808], [4.809, 0.936, 25.649], [1.588, 4.593, 26.254], [1.556, 4.574, 28.22], [3.182, 3.677, 28.815], [3.179, 3.676, 25.626]]}, "run_times": ["r²SCAN+rVV10 relaxation of a strained layer in VASP, 2 runs (32 atoms): 912 to 1,285 s each on 16 vCPUs (AMD EPYC).", "r²SCAN and HSE06 levels of a strained layer in VASP, 2 runs (32 atoms): 919 to 2,444 s each on 16 vCPUs (AMD EPYC).", "r²SCAN levels of a strained layer, without and with spin–orbit coupling, in VASP, 2 runs (32 atoms): 370 to 875 s each on 16 vCPUs (Intel Xeon).", "r²SCAN relaxation of the superlattice in VASP, 2 runs (96 atoms): 852 to 1,138 s each on 60 vCPUs (AMD EPYC)."]}